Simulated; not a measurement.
{"formula": "Ba3Sr7In4", "space_group": "C2/m", "property": "plasma frequency and Fermi velocity", "method": {"name": "r²SCAN", "program": "The DFT code and BoltzTraP2 26.3.1", "known_error": "In our tests on 28 metals, its plasma frequencies missed the measured ones by 13% in the median and were mostly too high, most of all in the magnets Fe and FeSn, at 1.7 and 2.6 times the measured."}, "notes": ["BoltzTraP2 interpolated the bands from 1968 irreducible k-points. The sums over the Fermi surface are at 300 K, without spin–orbit coupling. The plasma frequency is Drude's, unscreened. All electrons are taken to have one mean free path λ, which isn't calculated. Correlations that make electrons heavier are left out.", "These are the figures of the magnetic order that is given, and can change much with that order."], "caution": "The crystal's structure or ground state is in some doubt; see the notes after the results.", "values": {"plasma_frequency_eV": 0.91, "rms_fermi_velocity_1e5_m_per_s": 1.51, "resistivity_times_mean_free_path_1e-16_ohm_m2": 98.7, "lowest_plasma_frequency_eV": 0.8, "highest_plasma_frequency_eV": 0.99, "resistivity_times_mean_free_path_along_best_axis_1e-16_ohm_m2": 84.5, "resistivity_times_mean_free_path_along_worst_axis_1e-16_ohm_m2": 116, "spin_polarisation_of_current_percent": -98}, "structure": {"cell": {"a": 19.72, "b": 5.891, "c": 13.803, "beta": 129.49}, "sites": [["Ba", "2a", 0, 0, 0], ["Ba", "4i", 0.3052, 0, 0.2709], ["Sr", "2c", 0, 0, 0.5], ["Sr", "4i", 0.1725, 0, 0.3974], ["Sr", "4i", 0.3114, 0, 0.9729], ["Sr", "4i", 0.4737, 0, 0.6987], ["In", "4i", 0.0897, 0, 0.8232], ["In", "4i", 0.3069, 0, 0.7206]], "relaxed_in": "r²SCAN", "starting_structure": "a calculated one from the Alexandria database"}, "ground_state": {"method": "r²SCAN", "program": "dft", "energy_above_hull_meV_per_atom": 56, "magnetic_order": "ferromagnetic", "kind_of_order_is_decided_in_this_method": false}, "notes_on_the_results": {"notes": ["The plasma frequency is 0.99 eV at 7° from c, 0.94 along b and 0.80 at 7° from the normal to the bc plane, with a root mean square of 0.91.", "The resistivity times λ is 84.5 × 10⁻¹⁶ Ω m² at 14° from c, 101 along b and 116 at 14° from the normal to the bc plane, with a harmonic mean of 98.7.", "The mean plasma frequency is 0.09 eV for the majority spin and 0.91 eV for the minority spin, which add in squares. In these sums the two spins have 0.02 and 0.60 states per eV and atom, with root-mean-square velocities of 0.86 and 1.52 × 10⁵ m/s. With one relaxation time, the current's spin polarisation is 98%, in favour of the minority spin.", "The remaining notes are on the crystal's structure and ground state.", "The magnetic order is undecided, since a rougher run with opposed spins, which are slight within the atomic spheres, ended near or below parallel spins and wasn't followed up. DFT often gives a metal weak moments that the real one lacks, so this one's may not be real."]}, "run_times": {"this_property": ["r²SCAN single point with band energies, 10 runs (14 atoms, 160 k-points, spin-polarised): from 66 s (bands at 40 k-points) to 3.6 min (bands at 984 k-points) on 16 vCPUs, summing to 22 min.", "BoltzTraP2, band interpolation and Boltzmann transport, 5 runs (14 atoms): from 3 s (18 bands, 40 irreducible k-points) to 22 s (18 bands, 1,968 irreducible k-points) on 4 vCPUs (AMD EPYC), summing to 38 s.", "Together these used 5.9 vCPU-hours."]}}